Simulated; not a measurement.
{"formula": "C2H4LiN5O6", "space_group": "C2/c", "property": "spin–orbit splittings at the band edges", "method": {"name": "r²SCAN with spin–orbit coupling", "program": "dft", "known_error": "In our tests on 11 semiconductors with no atom heavier than tellurium, r²SCAN's split-off energies were typically 5% under the measured ones (in Carrier and Wei, arXiv:cond-mat/0403409), while its gaps are usually too narrow, and its spin splittings have had only one test against measurement (Sakano et al., arXiv:1205.3005)."}, "notes": ["The bands, and so the gap, were made self-consistent with spin–orbit coupling, with no atom moved.", "The crystal has an inversion, which with time reversal keeps every level twofold, so no band's spins are split.", "Coordinates of k are in the reciprocal axes of the conventional cell.", "The remaining notes are on the crystal's structure and ground state.", "The gap in r²SCAN+rVV10 is typically 20 to 30% too narrow, by our tests."], "structure": {"cell": {"a": 15.134, "b": 8.281, "c": 6.155, "beta": 113.89}, "sites": [["Li", "4e", 0, 0.0623, 0.25], ["C", "8f", 0.0694, 0.4265, 0.2676], ["O", "8f", 0.0834, 0.0906, 0.6612], ["O", "8f", 0.1748, 0.2303, 0.2706], ["O", "8f", 0.2216, 0.4811, 0.3025], ["N", "4e", 0, 0.3223, 0.25], ["N", "8f", 0.046, 0.4174, 0.7617], ["N", "8f", 0.1623, 0.3748, 0.2824], ["H", "8f", 0.0836, 0.2037, 0.7076], ["H", "8f", 0.1504, 0.0649, 0.6952]], "relaxed_in": "r²SCAN+rVV10", "starting_structure": "a calculated one from the Materials Cloud three-dimensional crystals database, as copied in the data set Massive Atomic Diversity"}, "values": {"r²SCAN_gap_without_the_coupling_eV": 3.13, "r²SCAN_gap_with_the_coupling_eV": 3.13, "valence_top_at": "zone-boundary point k = (1, 0, 0)", "conduction_bottom_at": "near k = (0.44, 0, −0.44)", "valence_spin_splitting_meV": 0, "valence_spin_splitting_coefficient_α_eV_Å": 0, "conduction_spin_splitting_meV": 0, "conduction_spin_splitting_coefficient_α_eV_Å": 0}, "ground_state": {"method": "r²SCAN+rVV10", "program": "dft", "energy_above_hull_meV_per_atom": 488, "magnetic_order": "none"}, "notes_on_the_results": {"notes": ["Without the coupling, neither edge is a threefold level that lies clear of the other bands, so no split-off energy is given."]}, "run_times": {"this_property": ["r²SCAN single point (36 atoms, 30 k-points): 13 s on 4 vCPUs (Intel Xeon).", "r²SCAN single point (36 atoms, 120 k-points): 18 s on 16 vCPUs (Intel Xeon).", "r²SCAN single point with band energies, 2 runs (36 atoms, 30 k-points): 17 s (bands at 43 k-points) and 18 s (bands at 77 k-points) on 16 vCPUs (Intel Xeon).", "r²SCAN+SOC single point with band energies (36 atoms, 30 k-points, with a search for the band edges over many further k-points): 44 s on 16 vCPUs (Intel Xeon).", "Together these used 27 vCPU-minutes."]}}